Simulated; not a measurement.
{"fragment": "Al(N(CH3)2)3", "formula": "AlC6H18N3", "covered_by": "I*, 12 in the cell, or 6.6 a nm²", "face": "θ-CuAl₂(001)", "about": "Part of a network of reactions for the thermal atomic layer deposition of CuAl2 on itself. The slab was cut from the crystal at rev-vdW-DF2's lattice (a = 6.044, c = 4.870 Å), and is 7.1 Å thick, with its lowest 55% of atoms held and Al outermost. In rev-vdW-DF2 it had the lowest surface energy of 29 endings of 9 low-index faces that aren't polar, each in its smallest cell, at chemical potentials midway between those of the film's equilibria with its two neighbouring solids. In rev-vdW-DF2's tests of this slab with Cl, CO and an adatom, a finer k-mesh than the energies' moved an energy of adsorption by up to 0.07 eV (5.8%), a wider cell (where the site was the same) by 0.02 eV (1.8%), and more held layers by 0.10 eV (8.0%), where the percentages are of those energies' mean size. The film is taken to be this form of the crystal, though it may grow in another, or be amorphous.", "method": "Plane-wave PAW DFT in our DFT code. rev-vdW-DF2 made the structures and vibrations, from starts that learned potentials proposed, and r²SCAN+rVV10, optB88-vdW and RPBE are single points on those structures. optB88-vdW is close kin to rev-vdW-DF2, so their agreement shows little. RPBE has no dispersion, so it binds large fragments too weakly, to the slab and to each other. A star marks what is adsorbed. Energies are electronic, with no zero-point energy unless they say so. PET-MAD ran with D3 dispersion. The slab is Al80Cu30, with its lowest 60 atoms held, in a cell of 1.83 nm² by 27.5 Å, with a dipole correction. Its k-mesh is 2×2 shifted for structures and 3×3 for energies, which are extrapolated from a Gaussian smearing of 0.2 eV. Each energy had a search for lower electronic states. rev-vdW-DF2's also tested for a magnet, and the other methods have spin only where it found one. In a bond or a structure the slab's atoms are marked (s) and the layer's (l), and z is from the slab's highest atom under the layer alone. Atoms count as bonded within 1.22 times the sum of their covalent radii plus 0.1 Å, and hollows of different stacking aren't told apart. Wavenumbers are with the slab held still, so by the reduced mass the stretch of a bond to one of its atoms is too low, by up to about half where that atom is much the lighter. The layer is held still too, so the stretch of a heavy atom's bond to one of its light atoms can be several times too low. The layer's copies are spectators, and whatever the equation names is added to them. Every structure has that same count, which stay whole on the slab but are arranged anew, and its energy is taken against the layer alone, as its own search arranged it, which needn't be the lowest way. What is added can squeeze the spectators into the rest of a small cell, which can cost more than on a wide face at this coverage. Only a metal atom that is added, bare or in a complex, may bond to spectators, and not if one of its ligands is their like. Any other bond to one counts as another species, and so as another step. Whether such a layer would form, or last at a process's temperature, isn't tested here.", "the_layer_alone_in_rev-vdW-DF2": {"copies_by_their_bonds": {"I to 2 Al": 8, "I to 1 Al": 4}}, "known_errors": ["Against 9 binding energies of H, O and small molecules on Ru, Rh and Ir, derived from measurements, the mean absolute error was 0.33 eV (29% of the mean size) in rev-vdW-DF2, 0.49 (43%) in r²SCAN+rVV10, 0.33 (29%) in optB88-vdW and 0.29 (25%) in RPBE. In rev-vdW-DF2, all of them were too strong. RPBE's error is mostly that of NH₃ and two alkanes, which it binds too weakly or not at all. In rev-vdW-DF2, 7 differences between them of over 0.2 eV (0.61 on average) were 25% off, and 100% had the right sign. So rev-vdW-DF2 missed our pass mark (0.2 eV and 25%, with differences under 50% off and 85% right in sign). Trends between faces are barely tested. No measured case had a halogen, a precursor or a large ligand, or was on Mo or a compound.", "In all 26 whole reactions that were checked against tabulated enthalpies (of metal halides, carbonyls and RuO₄), all four methods put the way from the gaseous precursor to the film too far uphill, by a mean 1.6 to 1.9 eV a molecule (47% to 57% of the mean size). Their spread doesn't show this error, and how it's shared among the steps is unknown.", "That check is of clean faces. Among spectators only two values were checked, water's binding among O on Ru and CO's barrier to burning among O on Rh (with 0.44 of a layer, against the measured 0.5), and the mean absolute error was 0.18 eV (20% of the mean size) in rev-vdW-DF2, 0.33 (37%) in r²SCAN+rVV10, 0.18 (21%) in optB88-vdW and 0.27 (30%) in RPBE. These are too few for a pass.", "A lower arrangement may exist. A fragment that is no step's reactant has seldom had such a start.", "Of 161 random states and tops on covered faces, a search twice as long from another seed found one lower by over 0.1 eV for 29 (18%), by 1.12 eV at most, and only a higher one for 25. It found one for 1 of the 2 that had none.", "In 14 random cases with no spin in the narrower cells, VASP's r²SCAN+rVV10 gave the saddles' heights over their two ends within 0.008 eV of this program's on average (1.0% of their mean size), and 0.04 eV at worst."], "search": "The learned potential PET-MAD relaxed 112 starts, and then 192 changes to the lowest. The starts brought the free molecule down onto the layer or into a hole in it, or took its poses from the clean face, so a lower form may lie behind a barrier. Some were set aside, as two spectators came within bonding distance (15 starts); one of the slab's atoms left its site (12 starts); a spectator rose out of contact with the slab (6 starts). Another learned potential relaxed the lowest again. DFT relaxed 4 of the proposed structures.", "reaction": "Al(N(CH3)2)3(g) → Al(N(CH3)2)3*", "its_energy_eV": {"covered": {"rev-vdW-DF2": -0.75, "r²SCAN+rVV10": -0.81, "optB88-vdW": -0.98, "RPBE": 0.41, "range": "1.39 eV, 188% of their mean size (0.23 eV without RPBE)", "signs": "differ, but only by RPBE's"}, "clean": {"rev-vdW-DF2": -2.69, "r²SCAN+rVV10": -2.92, "optB88-vdW": -2.8, "RPBE": -1.07}}, "rise_from_the_clean_face_eV": {"rev-vdW-DF2": 1.94, "r²SCAN+rVV10": 2.11, "optB88-vdW": 1.82, "RPBE": 1.48, "range": "0.63 eV, 34% of their mean size (0.29 eV without RPBE)", "signs": "agree"}, "in_rev-vdW-DF2": {"bonded": "it lies clear of the slab", "bonded_on_the_clean_face": "Al to 3 Al; N to 1 Al (×2)", "bonds_to_the_slab_Å": "none, and the nearest contact is 4.72 Å", "own_bonds_Å": {"Al1–N6": 1.8, "C2–N6": 1.45, "N6–C7": 1.45, "Al1–N15": 1.79, "C11–N15": 1.45, "N15–C16": 1.45, "Al1–N24": 1.8, "C20–N24": 1.45, "N24–C25": 1.45}, "bader_charge_e": 0.06, "bader_charges_e": {"Al1": 2.38, "C2": 0.35, "N6": -1.41, "C7": 0.35, "C11": 0.35, "N15": -1.42, "C16": 0.35, "C20": 0.35, "N24": -1.41, "C25": 0.35}, "work_function_eV": {"the_layer_alone": 4.8, "with_it": 4.59}, "wavenumbers_cm-1": "29 34 45 52 55 57 94 98 111 126 128 143 173 185 187 240 241 244 251 254 256 296 303 306 308 389 391 525 667 668 975 976 984 1053 1054 1055 1078 1079 1080 1123 1123 1124 1151 1158 1160 1251 1252 1254 1391 1395 1396 1413 1414 1416 1417 1418 1421 1432 1436 1437 1444 1446 1447 1464 1466 1467 2839 2840 2843 2844 2848 2855 2868 2870 2877 2883 2885 2887 2992 3002 3003 3004 3009 3009", "to_the_nearest_spectators_Å": ["H10–I(l) 3.15", "H12–I(l) 3.17", "H23–I(l) 3.48"], "structure_Å": "Al1 0.00 0.00 5.67; C2 -0.26 -2.81 6.14; H3 -1.22 -2.46 6.55; H4 -0.48 -3.53 5.32; H5 0.25 -3.38 6.94; N6 0.56 -1.71 5.68; C7 1.86 -2.16 5.21; H8 2.43 -2.66 6.02; H9 2.46 -1.33 4.82; H10 1.75 -2.90 4.39; C11 -2.79 -0.51 5.17; H12 -3.36 -0.01 4.37; H13 -3.52 -0.81 5.95; H14 -2.36 -1.42 4.74; N15 -1.76 0.36 5.71; C16 -2.32 1.58 6.26; H17 -3.07 1.35 7.05; H18 -2.84 2.18 5.49; H19 -1.54 2.20 6.72; C20 0.96 2.71 5.43; H21 -0.03 2.82 4.96; H22 1.01 3.41 6.29; H23 1.72 3.04 4.69; N24 1.18 1.34 5.85; C25 2.51 1.16 6.41; H26 2.68 1.84 7.27; H27 2.65 0.13 6.77; H28 3.30 1.37 5.66; I(l) 2.47 -4.63 1.86; I(l) -5.49 0.95 2.22; I(l) 1.01 4.92 1.86"}, "notes": ["Al(N(CH3)2)3* is bound differently on the clean face (Al to 3 Al; N to 1 Al (×2)), so the two faces' values are of unlike states."], "run_times": ["a search for a fragment's layers with the learned potential PET-MAD (130 atoms): 3,040 s on 16 vCPUs (AMD EPYC).", "anneals by molecular dynamics, and relaxations with a learned potential, and not DFT (122 atoms): 120 s on one shared H100.", "relaxations with a learned potential, and not DFT, 2 runs (122 to 150 atoms): 2 s each on one shared H100.", "rev-vdW-DF2 relaxation of a slab in our DFT code, 8 runs (122 to 150 atoms): 93 to 432 s each on 16 vCPUs (AMD EPYC, Intel Xeon).", "rev-vdW-DF2 single point on a slab in our DFT code, with a search for lower electronic states, 4 runs (122 to 150 atoms): 58 to 648 s each on 16 vCPUs (AMD EPYC).", "a search for a fragment's poses with the learned potential PET-MAD (138 atoms): 2,027 s on 16 vCPUs (AMD EPYC).", "a search for a fragment's poses among spectators with the learned potential PET-MAD (150 atoms): 1,783 s on 16 vCPUs (Intel Xeon).", "r²SCAN+rVV10 single point on a slab in our DFT code, with a search for lower electronic states, 2 runs (122 to 150 atoms): 199 to 505 s each on 16 vCPUs (AMD EPYC, Intel Xeon).", "optB88-vdW single point on a slab in our DFT code, with a search for lower electronic states, 2 runs (122 to 150 atoms): 71 to 145 s each on 16 vCPUs (AMD EPYC, Intel Xeon).", "RPBE single point on a slab in our DFT code, with a search for lower electronic states, 2 runs (122 to 150 atoms): 63 to 147 s each on 16 vCPUs (AMD EPYC, Intel Xeon).", "rev-vdW-DF2 force constants of an adsorbate by finite differences in our DFT code, 5 runs (150 atoms): 907 to 1,981 s each on 16 vCPUs (AMD EPYC, Intel Xeon)."]}